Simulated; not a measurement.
{"formula": "PbB2S4", "space_group": "Cccm", "property": "band gap", "method": {"name": "HSE06, without phonons or spin–orbit coupling, but for the values that name the coupling", "program": "dft", "known_error": "In our tests on 56 compounds of Tl, Pb or Bi, HSE06 without spin–orbit coupling missed the measured gap by 0.5 eV on average, and was usually too wide."}, "notes": ["HSE06's band edges were sought on its k-mesh, at points where the ground state's bands lie at or near their edges, and where its own levels pointed to a narrower gap. So a place that symmetry doesn't fix is usually taken from those bands, and is only rough.", "The change that spin–orbit coupling makes to the gap is from HSE06 made self-consistent with it.", "In our tests on 16 gaps under 4 eV, HSE06 with the coupling was 0.2 eV narrower than measured on average, and it can be 1 eV narrower in an ionic crystal.", "Coordinates of k are in the reciprocal axes of the conventional cell."], "structure": {"cell": {"a": 5.177, "b": 10.234, "c": 10.254}, "sites": [["Pb", "4a", 0, 0, 0.25], ["B", "8l", 0.0003, 0.2538, 0], ["S", "8k", 0.25, 0.25, 0.1401], ["S", "8l", 0.2447, 0.89, 0]], "relaxed_in": "r²SCAN", "starting_structure": "a calculated one from the Alexandria database"}, "values": {"band_gap_eV": 2.81, "gap_type": "indirect", "valence_top_at": "near k = (0.4, 0, 0)", "conduction_bottom_at": "near k = (0.27, 1, 0)", "least_direct_gap_eV": 2.94, "least_direct_gap_at": "near k = (0.41, 0.13, 0)", "band_gap_with_spin_orbit_eV": 2.37, "least_direct_gap_with_spin_orbit_eV": 2.52}, "ground_state": {"method": "r²SCAN", "program": "dft", "energy_above_hull_meV_per_atom": 17, "band_gap_eV": 2.33, "band_gap_with_spin_orbit_eV": 1.92, "magnetic_order": "none"}, "notes_on_the_results": {"notes": ["The remaining notes are on the crystal's structure and ground state.", "The crystal lies 17 meV per atom above another structure of this formula, one built by analogy with a form of SrB₂S₄, in space group P2_1/c."]}, "run_times": {"this_property": ["HSE06 single point with band energies, 2 runs (14 atoms): 6 s (24 k-points, bands at 3 k-points) and 17 s (75 k-points, bands at 7 k-points) on 16 vCPUs (AMD EPYC).", "HSE06+SOC single point with band energies (14 atoms, 24 k-points, bands at 3 k-points): 49 s on 16 vCPUs (Intel Xeon).", "Together these used 19 vCPU-minutes."]}}